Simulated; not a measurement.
{"formula": "Zr2Ni2SnSb", "space_group": "I-42d", "property": "Mössbauer parameters", "of": {"nucleus": "121Sb"}, "method": {"name": "r²SCAN", "program": "dft", "known_error": "In our tests its isomer shifts missed 16 measured ones by 0.5 mm/s on average, and its quadrupole couplings missed 83 measured ones of various elements, three of them Sb's, by 10% in the median."}, "notes": ["The parameters are for atoms at rest. Velocities are for the γ ray of 37.13 keV. The coupling is eQVzz, for the ground level's tabulated quadrupole moment Q of −543 mb (Stone, IAEA, INDC(NDS)-0833, 2021).", "The isomer shift is against InSb, from the density at the nucleus by a straight line that is fitted to the measured shifts of 16 sites. In our tests that line put InSb itself at +0.47 mm/s, and not at zero. How well it ranks similar crystals hasn't been tested.", "Spin–orbit coupling is left out, which can move the gradients at and beside Sn and Sb. In our tests it moved some heavy elements' by next to nothing, and Bi's in Bi₂Se₃ by over half."], "values": {"sites": {"Sb": {"isomer_shift_mm_per_s": 2.71, "quadrupole_coupling_mm_per_s": -0.57, "Vzz_1e21_V_per_m2": 1.3, "asymmetry": 0, "Vzz_axis": "along c"}}}, "structure": {"cell": {"a": 6.109, "c": 12.228}, "sites": [["Zr", "8c", 0, 0, 0.248], ["Ni", "8d", 0.254, 0.25, 0.125], ["Sn", "4a", 0, 0, 0], ["Sb", "4b", 0, 0, 0.5]], "relaxed_in": "r²SCAN", "starting_structure": "a guess, made by putting other elements into another crystal's structure, and relaxing or resizing it with learned potentials"}, "ground_state": {"method": "r²SCAN", "program": "dft", "energy_above_hull_meV_per_atom": 0, "magnetic_order": "none"}, "notes_on_the_results": {"notes": ["By Löwdin's projections, Sb's valence shell holds 1.51 s and 3.81 p electrons, of which the p orbital along the axis of Vzz holds 1.27 electrons, and the two across it 1.27 each on average. These counts move charge from anions to cations, so they compare only between sites with like neighbours, and to about 0.03 electron. In our tests an imbalance of under 0.2 electron followed the gradient poorly. In a few test crystals an s electron was worth about −19 mm/s of shift, and a p electron +1."]}, "run_times": {"this_property": ["r²SCAN single point with electric field gradients (12 atoms, 864 k-points): 20 s on 16 vCPUs (AMD EPYC).", "r²SCAN single point with electric field gradients (12 atoms, 392 k-points): 44 s on 4 vCPUs (AMD EPYC).", "r²SCAN single point (12 atoms, 392 k-points): 52 s on 4 vCPUs (AMD EPYC).", "Together these used 12 vCPU-minutes."]}}